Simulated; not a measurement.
{"formula": "Au6AlSn", "space_group": "C2/m", "property": "optical response and colour of a metal", "method": {"name": "r²SCAN", "program": "dft", "known_error": "In our tests on 21 metals, its reflectance near 633 nm missed the measured one by 4 percentage points in the median, but by 19 to 28 in copper, TiN and AuAl₂, and in an earlier test by 38 in VN."}, "notes": ["The spectrum is that of independent particles, without local fields or spin–orbit coupling. The free electrons' damping isn't calculated, but taken as 0.1 eV. The transitions between bands are smeared by 0.1 eV, and their lifetimes, which would smooth peaks and dips, are left out.", "A reflectance is a flat surface's at normal incidence, and the colour is that of its mirror reflection in daylight. They and ε are means over polarisations. The film is free-standing and has that mean ε, and the sunlight is AM1.5G. The sphere is far smaller than the wavelength, and a value for a range is a mean over photon energy.", "r²SCAN puts the filled d bands of Au too high, so any transitions from them begin too low, in a true metal by some tenths of an eV.", "The lowest plasmon is taken as the first energy at which ε₁ rises through zero with an ε₂ under 2, or under 5 if that zero is sharp."], "values": {"unscreened_plasma_energy_of_free_electrons_eV": 6.33, "least_unscreened_plasma_energy_over_polarisations_eV": 6.05, "polarisation_of_plasmon_and_onset": "none, as they are those of the mean ε", "lowest_plasmon_eV": null, "interband_onset_eV": null, "reflectance_percent": {"450 nm": 65, "550 nm": 68, "633 nm": 72, "650 nm": 72}, "permittivity_at_633_nm": {"ε1": -16, "ε2": 19}, "interband_ε2": {"0.5 eV": 92, "0.75 eV": 64, "1 eV": 54, "1.25 eV": 40, "1.5 eV": 29, "2 eV": 18, "3 eV": 9.8, "5 eV": 4.6}, "plasmonic_quality_−ε1/ε2_at_633_nm": 0.86, "colour_CIELAB": {"L*": 86, "a*": 1, "b*": 3, "C*": 4}, "sunlight_absorbed_by_an_opaque_piece_percent": 26, "daylight_through_a_10_nm_film_percent": 24, "width_of_hyperbolic_range_eV": 0.0, "absorption_of_a_small_sphere_in_water_um2_per_um3": {"400 to 700 nm": 15, "700 to 1350 nm": 2.9}, "mean_interband_ε2_from_800_to_2500_nm": 54}, "structure": {"cell": {"a": 7.438, "b": 7.24, "c": 6.568, "beta": 122.63}, "sites": [["Au", "4i", 0.2851, 0, 0.4633], ["Au", "8j", 0.0961, 0.2134, 0.7534], ["Al", "2a", 0, 0, 0], ["Sn", "2b", 0, 0.5, 0]], "relaxed_in": "r²SCAN", "starting_structure": "a calculated one from the Alexandria database"}, "ground_state": {"method": "r²SCAN", "program": "dft", "energy_above_hull_meV_per_atom": 59, "magnetic_order": "none"}, "notes_on_the_results": {"notes": ["The free electrons' plasma energy is 6.33 eV (6.7 along b, 6.2 at 51° from a and 6.0 at 19° from c). The mean ε₁ first rises through zero at 10.32 eV, but with an ε₂ of 2.3 that is too damped to count as a plasmon. With such a loss a zero counts only if its width is under a fifth of its energy, and this one's width is more than that energy. The mean ε has no plasmon up to 22 eV.", "The mean ε₂ of the transitions between bands is already over 1 at 0.3 eV, the lowest energy that is looked at, so no onset is given.", "At 633 nm, depending on the polarisation, the reflectance runs from 67 to 75%, a contrast of 9 points by the unrounded values.", "The absorption of a small sphere of it in water has no strong, clear peak between 0.5 and 5 eV, but rises to 100 μm² per μm³ by 5 eV. The sphere's plasmon needs ε₁ near −3.5 and a small ε₂."]}, "run_times": {"this_property": ["r²SCAN single point with independent-particle optics (8 atoms, 384 k-points, 96-point k-mesh for the optics, 111 bands, k·p interpolation between the k-points): 2.7 min on 4 vCPUs (Intel Xeon)."]}}